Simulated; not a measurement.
{"formula": "Ti4MnAl3", "space_group": "P4/mmm", "property": "plasma frequency and Fermi velocity", "method": {"name": "r²SCAN", "program": "The DFT code and BoltzTraP2 26.3.1", "known_error": "In our tests on 28 metals, its plasma frequencies missed the measured ones by 13% in the median and were mostly too high, most of all in the magnets Fe and FeSn, at 1.7 and 2.6 times the measured."}, "notes": ["BoltzTraP2 interpolated the bands from 429 irreducible k-points. The sums over the Fermi surface are at 300 K, without spin–orbit coupling. The plasma frequency is Drude's, unscreened. All electrons are taken to have one mean free path λ, which isn't calculated. Correlations that make electrons heavier are left out.", "These are the figures of the magnetic order that is given, and can change much with that order."], "caution": "The crystal's structure or ground state is in some doubt; see the notes after the results.", "structure": {"cell": {"a": 2.977, "c": 13.879}, "sites": [["Ti", "2g", 0, 0, 0.1006], ["Ti", "2g", 0, 0, 0.3639], ["Mn", "1c", 0.5, 0.5, 0], ["Al", "1d", 0.5, 0.5, 0.5], ["Al", "2h", 0.5, 0.5, 0.2328]], "relaxed_in": "r²SCAN", "starting_structure": "a calculated one from the Alexandria database"}, "values": {"plasma_frequency_eV": 2.68, "rms_fermi_velocity_1e5_m_per_s": 2.33, "resistivity_times_mean_free_path_1e-16_ohm_m2": 17.9, "lowest_plasma_frequency_eV": 1.78, "highest_plasma_frequency_eV": 3.03, "resistivity_times_mean_free_path_along_best_axis_1e-16_ohm_m2": 14.4, "resistivity_times_mean_free_path_along_worst_axis_1e-16_ohm_m2": 35.3, "spin_polarisation_of_current_percent": 2}, "ground_state": {"method": "r²SCAN", "program": "dft", "energy_above_hull_meV_per_atom": 72, "magnetic_order": "ferrimagnetic", "kind_of_order_is_decided_in_this_method": false}, "notes_on_the_results": {"notes": ["The plasma frequency is 3.03 eV in the ab plane and 1.78 along c, with a root mean square of 2.68.", "The resistivity times λ is 14.4 × 10⁻¹⁶ Ω m² in the ab plane and 35.3 along c, with a harmonic mean of 17.9.", "The mean plasma frequency is 1.91 eV for the majority spin and 1.88 eV for the minority spin, which add in squares. In these sums the two spins have 0.32 and 0.46 states per eV and atom, with root-mean-square velocities of 2.61 and 2.12 × 10⁵ m/s. With one relaxation time, the current's spin polarisation is 2%, in favour of the majority spin.", "The remaining notes are on the crystal's structure and ground state.", "The magnetic order is undecided, since the lowest states are too close to rank with confidence. DFT often gives a metal weak moments that the real one lacks, so this one's may not be real."]}, "run_times": {"this_property": ["r²SCAN single point with band energies, 5 runs (8 atoms, 784 k-points, spin-polarised): from 13 s (bands at 77 k-points) to 25 s (bands at 429 k-points) on 16 vCPUs, summing to 99 s.", "BoltzTraP2, band interpolation and Boltzmann transport, 3 runs (8 atoms): from 5 s (10 bands, 77 irreducible k-points) to 6 s (11 bands, 429 irreducible k-points) on 4 vCPUs (AMD EPYC), summing to 16 s.", "Together these used 27 vCPU-minutes."]}}